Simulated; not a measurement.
{"step": "MoF* → Mo* + F*", "covered_by": "Si*, 20 in the cell, or 14.8 a nm²", "face": "Mo₃Si(110)", "about": "Part of a network of reactions for the thermal atomic layer deposition of Mo3Si on itself. The slab was cut from the crystal at rev-vdW-DF2's lattice (a = 4.891 Å), and is 6.7 Å thick, with its lowest 44% of atoms held and Si outermost. In rev-vdW-DF2 it had the lowest surface energy of 15 endings of 5 low-index faces that aren't polar, each in its smallest cell, at chemical potentials midway between those of the film's equilibria with its two neighbouring solids. In rev-vdW-DF2's tests of this slab with Cl, CO and an adatom, a finer k-mesh than the energies' moved an energy of adsorption by up to 0.008 eV (0.5%), a wider cell (where the site was the same) by 0.005 eV (0.3%), and more held layers by 0.05 eV (3.1%), where the percentages are of those energies' mean size.", "method": "Plane-wave PAW DFT in our DFT code. rev-vdW-DF2 made the structures and vibrations, from starts that learned potentials proposed, and r²SCAN+rVV10, optB88-vdW and RPBE are single points on those structures. optB88-vdW is close kin to rev-vdW-DF2, so their agreement shows little. RPBE has no dispersion, so it binds large fragments too weakly, to the slab and to each other. A star marks what is adsorbed. Energies are electronic, with no zero-point energy unless they say so. PET-MAD ran with D3 dispersion. The slab is Mo48Si24, with its lowest 32 atoms held, in a cell of 1.35 nm² by 25 Å, with a dipole correction. Its k-mesh is 2×2 shifted for structures and 3×3 shifted for energies, which are extrapolated from a Gaussian smearing of 0.2 eV. Each energy had a search for lower electronic states. rev-vdW-DF2's also tested for a magnet, and the other methods have spin only where it found one. In a bond or a structure the slab's atoms are marked (s) and the layer's (l), and z is from the slab's highest atom under the layer alone. Atoms count as bonded within 1.22 times the sum of their covalent radii plus 0.1 Å, and hollows of different stacking aren't told apart. Wavenumbers are with the slab held still, so by the reduced mass the stretch of a bond to one of its atoms is too low, by up to about half where that atom is much the lighter. The layer is held still too, so the stretch of a heavy atom's bond to one of its light atoms can be several times too low. The layer serves as the surface. Its atoms stay near their places in the lowest arrangement found in which all touch the slab, and none of the slab's moves by over about 1.8 Å. Each energy is taken against that layer alone. Whatever the equation names is added to the whole layer. Whether such a layer would form, or last at a process's temperature, isn't tested here. Each reactant and product is at its lowest found, in a cell of its own with the whole layer.", "the_layer_alone_in_rev-vdW-DF2": {"copies_by_their_bonds": {"Si to 3 Mo and 2 Si": 8, "Si to 2 Mo and 1 Si": 4, "Si to 1 Mo and 1 Si": 4, "Si to 2 Mo and 2 Si": 2, "Si to 1 Mo": 2}, "contacts_of_bonding_length_between_copies": {"Si–Si": 27}}, "search": "The learned potential PET-MAD began 18 scans and 40 guesses with the bonds half made, and refined the lowest. DFT tried 2 of its lowest paths, and a lower one may exist. Moves between sites are taken to be faster than the step.", "known_errors": ["Against 15 barriers of small molecules on Ru, Rh, Ir and NiAl, derived from measurements (three are those of functionals that match molecular beams, one of them RPBE), the mean absolute error was 0.41 eV (46% of the mean size) in rev-vdW-DF2, 0.50 (55%) in r²SCAN+rVV10, 0.35 (39%) in optB88-vdW and 0.16 (18%) in RPBE. On average rev-vdW-DF2 put the 7 from the gas 0.56 eV (77%) too low, the 5 splittings on the surface 0.29 eV (31%) too low and the 3 recombinations 0.28 eV (22%) too high. In rev-vdW-DF2, 29 differences between them of over 0.2 eV (0.87 on average) were 58% off, and 86% had the right sign. So rev-vdW-DF2 missed our pass mark (0.2 eV and 25%, with differences under 50% off and 85% right in sign). RPBE met it. Trends between faces are barely tested. No measured case had a halogen, a precursor or a large ligand, or was on Mo or a silicide.", "In all 26 whole reactions that were checked against tabulated enthalpies (of metal halides, carbonyls and RuO₄), all four methods put the way from the gaseous precursor to the film too far uphill, by a mean 1.6 to 1.9 eV a molecule (47% to 57% of the mean size). Their spread doesn't show this error, and how it's shared among the steps is unknown.", "That check is of clean faces. Among spectators only two values were checked, water's binding among O on Ru and CO's barrier to burning among O on Rh (with 0.44 of a layer, against the measured 0.5), and the mean absolute error was 0.18 eV (20% of the mean size) in rev-vdW-DF2, 0.33 (37%) in r²SCAN+rVV10, 0.18 (21%) in optB88-vdW and 0.27 (30%) in RPBE. These are too few for a pass.", "A lower arrangement may exist. A fragment that is no step's reactant has seldom had such a start.", "Of 161 random states and tops on covered faces, a search twice as long from another seed found one lower by over 0.1 eV for 29 (18%), by 1.12 eV at most, and only a higher one for 25. It found one for 1 of the 2 that had none.", "In 14 random cases with no spin in the narrower cells, VASP's r²SCAN+rVV10 gave the saddles' heights over their two ends within 0.008 eV of this program's on average (1.0% of their mean size), and 0.04 eV at worst."], "outcome": "The top is a saddle that was converged on DFT's forces, with a negative curvature along its mode. DFT relaxations from its two sides gave the structures before and after it. Those could stop at 0.05 eV/Å, so either may be a shelf and no true minimum.", "top_above_the_reactants_eV": {"covered": {"r²SCAN+rVV10": 0.92, "optB88-vdW": 0.78, "RPBE": 1.01}, "clean": {"rev-vdW-DF2": 1.07, "r²SCAN+rVV10": 1.11, "optB88-vdW": 1.01, "RPBE": 1.1}}, "top_above_the_products_eV": {"covered": {"r²SCAN+rVV10": 0.63, "optB88-vdW": 0.97, "RPBE": 0.85}, "clean": {"rev-vdW-DF2": 0.61, "r²SCAN+rVV10": 0.62, "RPBE": 0.6}}, "reaction_energy_eV": {"covered": {"rev-vdW-DF2": 0.15, "r²SCAN+rVV10": 0.28, "optB88-vdW": -0.19, "RPBE": 0.16, "range": "0.47 eV, 241% of their mean size (0.47 eV without RPBE)", "signs": "differ"}, "clean": {"rev-vdW-DF2": 0.46, "r²SCAN+rVV10": 0.5, "optB88-vdW": 0.44, "RPBE": 0.49}}, "rise_of_the_top_from_the_clean_face_eV": {"r²SCAN+rVV10": -0.84, "optB88-vdW": -0.54, "RPBE": -0.47, "signs": "agree"}, "rates": {"about": "By transition-state theory, at kT/h over the highest in free energy of the top and the two sides, with no tunnelling, diffusion or count of equivalent paths. Where two fragments meet, a constant is per site, and is to be multiplied by both coverages. The adsorbate's atoms vibrate harmonically on a rigid slab, with imaginary modes and those under 50 cm⁻¹ raised to that, which understates the entropy of what is loosely bound. They leave out the layer's own vibrations and the entropy of its arrangements.", "°C": [200, 300, 400], "forward": {"rev-vdW-DF2_zero_point_change_to_the_top_eV": -0.01, "rev-vdW-DF2_prefactor_over_the_top_at_300_°C_per_s": "2.0e+12", "log10_rate_constant_per_s": {"rev-vdW-DF2": [3.0, 4.6, 5.7], "r²SCAN+rVV10": [2.6, 4.3, 5.5], "optB88-vdW": [4.0, 5.5, 6.5], "RPBE": [1.7, 3.5, 4.8], "range": [2.3, 2.0, 1.7], "range_without_RPBE": [1.4, 1.2, 1.0]}}, "backward": {"rev-vdW-DF2_zero_point_change_to_the_top_eV": -0.02, "rev-vdW-DF2_prefactor_over_the_top_at_300_°C_per_s": "4.6e+12", "log10_rate_constant_per_s": {"rev-vdW-DF2": [5.0, 6.3, 7.3], "r²SCAN+rVV10": [6.1, 7.2, 8.1], "optB88-vdW": [2.5, 4.3, 5.5], "RPBE": [3.7, 5.3, 6.4], "range": [3.6, 2.9, 2.6], "range_without_RPBE": [3.6, 2.9, 2.6]}}}, "in_rev-vdW-DF2": {"apart": {"MoF*": "Mo to 1 Mo and 6 Si", "Mo*": "Mo to 1 Mo and 6 Si", "F*": "F to 1 Si"}, "along_the_path": {"before": {"eV_against_the_top_on_the_structures_mesh": -0.11, "parting_Mo1–F2_Å": 2.44, "bonded": "Mo to 1 Mo and 6 Si; F to 1 Si"}, "top": {"eV_against_the_top_on_the_structures_mesh": 0.0, "parting_Mo1–F2_Å": 2.87, "bonded": "Mo to 1 Mo and 6 Si; F to 1 Si"}, "after": {"eV_against_the_top_on_the_structures_mesh": -0.38, "parting_Mo1–F2_Å": 3.66, "bonded": "Mo to 1 Mo and 6 Si; F to 1 Si"}}, "at_the_top": {"bonds_to_the_slab_Å": {"Mo1–Si(l)": [2.39, 2.43, 2.47, 2.54, 2.64], "Mo1–Si(s)": [2.46], "Mo1–Mo(s)": [3.28], "F2–Si(l)": [1.67]}, "bader_charge_e": -0.78, "bader_charges_e": {"Mo1": 0.09, "F2": -0.87}, "work_function_eV": {"the_layer_alone": 4.7, "with_it": 4.67}, "wavenumbers_cm-1": "64 124 168 193 207 538", "structure_Å": "Mo1 0.00 0.00 2.13; F2 2.27 -1.09 3.51; Mo(s) 1.79 -0.02 -0.61; Si(s) -0.50 1.05 -0.03; Si(l) 0.62 -1.87 0.78; Si(l) 1.50 1.82 1.55; Si(l) -1.82 -0.86 0.70; Si(l) 2.61 -0.43 2.02; Si(l) -1.73 1.85 2.03"}}, "doubts": ["Some of these results are doubtful; see the notes after them."], "notes_on_the_results": {"doubts": ["MoF* moves distant atoms of the slab or the layer by up to 0.49 Å, so its energy may include a change of the face itself.", "F* moves distant atoms of the slab or the layer by up to 1.18 Å, so its energy may include a change of the face itself.", "In rev-vdW-DF2 1 of 5 starts of F* didn't stay as they were. The lowest of those moved an atom of the surface by 1.6 Å, 0.16 eV above the given state.", "On a rigid slab the saddle has no imaginary mode, so its lowest one is left out of the rates.", "The top moves distant atoms of the slab or the layer by up to 0.67 Å, so its energy may include a change of the face itself."]}, "run_times": ["a search for a fragment's layers with the learned potential PET-MAD (104 atoms): 2,033 s on 16 vCPUs (AMD EPYC).", "anneals by molecular dynamics, and relaxations with a learned potential, and not DFT (92 atoms): 119 s on one shared H100.", "relaxations with a learned potential, and not DFT (92 atoms): 2 s on one shared H100.", "rev-vdW-DF2 relaxation of a slab in our DFT code, 5 runs (92 atoms): 88 to 139 s each on 16 vCPUs (AMD EPYC, Intel Xeon).", "rev-vdW-DF2 single point on a slab in our DFT code, with a search for lower electronic states, 4 runs (92 to 94 atoms): 17 to 949 s each on 16 vCPUs (AMD EPYC, Intel Xeon).", "a search for a fragment's poses with the learned potential PET-MAD (94 atoms): 431 s on 16 vCPUs (AMD EPYC).", "a search for a step's saddles with the learned potential PET-MAD (94 atoms): 1,537 s on 16 vCPUs (Intel Xeon).", "rev-vdW-DF2 search for a saddle and its ends in our DFT code, with the learned potential PET-MAD choosing the steps (94 atoms): 1,635 s on 16 vCPUs (AMD EPYC).", "r²SCAN+rVV10 single point on a slab in our DFT code, with a search for lower electronic states, 2 runs (92 to 94 atoms): 210 to 386 s each on 16 vCPUs (Intel Xeon).", "optB88-vdW single point on a slab in our DFT code, with a search for lower electronic states, 2 runs (92 to 94 atoms): 67 to 84 s each on 16 vCPUs (AMD EPYC).", "RPBE single point on a slab in our DFT code, with a search for lower electronic states, 2 runs (92 to 94 atoms): 40 to 129 s each on 16 vCPUs (AMD EPYC, Intel Xeon).", "rev-vdW-DF2 force constants of an adsorbate by finite differences in our DFT code (94 atoms): 531 s on 16 vCPUs (Intel Xeon)."]}